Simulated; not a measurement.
{"formula": "C12H9ClN2O4", "space_group": "P-1", "property": "effective masses", "method": {"name": "r²SCAN+rVV10 without spin–orbit coupling or phonons, as the bare bands' conductivity masses, averaged over each edge's carriers at 300 K", "program": "The DFT code and BoltzTraP2 26.3.1", "known_error": "We have no test on crystals of molecules, whose masses depend strongly on the functional, and whose real carriers often hop as small polarons."}, "notes": ["A carrier's mass is the harmonic mean over directions.", "The distance to the next band is the least at one k-point, among the states within 0.1 eV of the edge.", "Coordinates of k are in the reciprocal axes of the conventional cell."], "caution": "The crystal's structure or ground state is in some doubt; see the notes after the results.", "values": {"electron_mass_mₑ": 2.3, "electron_masses_by_direction_mₑ": {"at 2° from a": 0.87, "at 21° from [01−1]": 9.2, "at 13° from [1−1−1]": 17}, "electron_density_of_states_mass_mₑ": 3.3, "effective_density_of_conduction_states_at_300_K_per_cm3": 1.5e+20, "conduction_bottom_at": "zone-boundary point k = (0, 0, 0.5)", "distance_to_the_next_conduction_band_eV": 0.03, "hole_mass_mₑ": 1.7, "hole_masses_by_direction_mₑ": {"at 15° from a": 0.82, "at 17° from [11−1]": 2.3, "at 14° from [1−1−1]": 8.4}, "hole_density_of_states_mass_mₑ": 2.2, "effective_density_of_valence_states_at_300_K_per_cm3": 7.9e+19, "valence_top_at": "zone-boundary point k = (0, 0.5, 0)", "distance_to_the_next_valence_band_eV": 0.05}, "structure": {"cell": {"a": 6.814, "b": 7.717, "c": 11.088, "alpha": 81.92, "beta": 78.97, "gamma": 77.07}, "sites": [["C", "2i", 0.0015, 0.144, 0.2708], ["C", "2i", 0.0589, 0.2167, 0.4676], ["C", "2i", 0.0702, 0.7606, 0.6219], ["C", "2i", 0.1948, 0.0303, 0.2546], ["C", "2i", 0.2456, 0.1044, 0.4508], ["C", "2i", 0.3117, 0.7271, 0.7986], ["C", "2i", 0.3136, 0.0109, 0.3443], ["C", "2i", 0.3102, 0.5035, 0.2389], ["C", "2i", 0.374, 0.6339, 0.6894], ["C", "2i", 0.3726, 0.4076, 0.1332], ["C", "2i", 0.4412, 0.7065, 0.8862], ["C", "2i", 0.4324, 0.4831, 0.3263], ["H", "2i", 0.0062, 0.2894, 0.5483], ["H", "2i", 0.0747, 0.8984, 0.8906], ["H", "2i", 0.1621, 0.5926, 0.2502], ["H", "2i", 0.2477, 0.961, 0.1723], ["H", "2i", 0.2703, 0.4256, 0.0666], ["H", "2i", 0.3423, 0.088, 0.5203], ["H", "2i", 0.3939, 0.7803, 0.9665], ["H", "2i", 0.3866, 0.5516, 0.4093], ["H", "2i", 0.4628, 0.9229, 0.3319], ["O", "2i", -0.0006, 0.165, 0.9229], ["O", "2i", 0.1291, 0.4305, 0.8798], ["O", "2i", 0.2, 0.2258, 0.729], ["O", "2i", 0.3539, 0.1504, 0.9091], ["N", "2i", 0.1248, 0.8328, 0.8126], ["N", "2i", 0.2544, 0.6532, 0.6045], ["Cl", "2i", 0.1731, 0.2442, 0.8599]], "relaxed_in": "r²SCAN+rVV10", "starting_structure": "a measured one from the Crystallography Open Database"}, "ground_state": {"method": "r²SCAN+rVV10", "program": "dft", "energy_above_hull_meV_per_atom": 531, "magnetic_order": "none"}, "notes_on_the_results": {"notes": ["The remaining notes are on the crystal's structure and ground state.", "The crystal's relaxation moved far from the starting structure.", "Its volume ends 7% smaller than in the measured structure from which it began. The calculation leaves out thermal and zero-point expansion.", "In our tests on crystals of molecules, so narrow a gap in r²SCAN+rVV10 was typically 25 to 40% narrower than HSE06's, which may itself be too narrow."]}, "run_times": {"this_property": ["r²SCAN+rVV10 single point with band energies, 5 runs (56 atoms, 18 k-points): from 11 s (bands at 55 k-points) to 55 s (bands at 320 k-points) on 16 vCPUs, summing to 2.6 min.", "BoltzTraP2, band interpolation and Boltzmann transport (56 atoms, 4 bands, 569 irreducible k-points): 7 s on 4 vCPUs (AMD EPYC).", "Together these used 43 vCPU-minutes."]}}